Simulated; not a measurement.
{"formula": "HgCdSe2", "space_group": "I-42d", "property": "surface energy and band edges", "of": {"face": "(1 0 1)", "termination": "half a plane of Se, with Hg at 0.68 Å, Se at 1.39 Å and Cd at 2.05 Å beneath it as cut"}, "method": {"name": "r²SCAN+rVV10 on a slab, with HSE06 for the band edges that are marked so", "program": "dft", "known_error": "In our tests on ten faces, ionisation energies were on average 0.4 eV off in HSE06 and 0.8 in r²SCAN, and up to 1.1 and 1.7 too low (MgO), and seven faces' affinities 0.3 and 0.4 eV off on average, and up to 0.9 and 1.2; the surface energy is untested."}, "notes": ["The band edges are the crystal's own, and leave out the face's states in the gap.", "The cut leaves half of one plane on each side, and a face that ends in a whole plane can have very different values.", "The cut breaks 7.2 Hg–Se (2.66 Å) and 2.4 Cd–Se (2.64 Å) bonds per nm², for the two new faces together.", "The slab is bare and stoichiometric. A learned potential (PET-OMat) chose its cut and starting positions, from which r²SCAN+rVV10 relaxed it, with its middle held. A reconstruction may have been missed.", "The remaining notes are on the crystal's structure and ground state.", "The ground state's two gaps alone don't show whether spin–orbit coupling has inverted the bands."], "caution": "Some of these results are doubtful; see the notes after them.", "values": {"surface_energy_J_per_m2": 0.47, "ionisation_energy_eV": 5.93, "electron_affinity_eV": 5.76, "ionisation_energy_hse06_eV": 6.23, "electron_affinity_hse06_eV": 5.56, "filled_surface_states_above_valence_top_eV": 0.23, "tensile_surface_stress_averaged_over_directions_N_per_m": 0.3, "outer_atoms_move_out_from_slab_middle_A": {"Se": -0.11}}, "structure": {"cell": {"a": 6.117, "c": 12.268}, "sites": [["Hg", "4a", 0, 0, 0], ["Cd", "4b", 0, 0, 0.5], ["Se", "8d", 0.2531, 0.25, 0.125]], "relaxed_in": "r²SCAN+rVV10", "starting_structure": "a calculated one from the Alexandria database", "slab": {"atoms": 64, "thickness_A": 21.9, "surface_cell": {"a": 6.12, "b": 13.71, "gamma": 90.0}}}, "ground_state": {"method": "r²SCAN+rVV10", "program": "dft", "energy_above_hull_meV_per_atom": 17, "magnetic_order": "none"}, "notes_on_the_results": {"notes": ["Relaxing moves Hg atoms by up to 1.3 Å, so the values are of a face that has rearranged, and may no longer end as it was cut.", "The values leave out spin–orbit coupling, which takes the crystal's gap from 0.16 to 0.06 eV, and can move both band edges. If it inverts the bands, the real face may have states that cross the gap.", "Another cut of this face gives 0.45 J/m², as the mean of its two sides.", "Another cut of this face gives 0.47 J/m², as the mean of its two sides.", "The remaining notes are on the crystal's structure and ground state.", "In r²SCAN+rVV10, a gap as narrow as this crystal's is often half the real one, or less."]}, "run_times": {"this_property": ["The learned potential PET-OMat, first guess at the structure, which DFT may not use (8 atoms): 9 s on 4 vCPUs (Intel Xeon).", "The learned potential PET-OMat, screening and relaxations of candidate slabs, 3 runs (at most 128 atoms): from 43 s (1 face) to 5.2 min (13 faces) on 16 vCPUs (AMD EPYC), summing to 7.5 min.", "r²SCAN+rVV10 relaxation in a fixed cell, 10 runs (cell with vacuum): from 48 s (24 atoms, 9 k-points, 6 steps) to 5.7 min (64 atoms, 8 k-points, 8 steps) on 16 vCPUs (Intel Xeon), summing to 26 min.", "r²SCAN+rVV10 single point, 22 runs: from 18 s (8 atoms, 160 k-points) to 5.5 min (64 atoms, 36 k-points, cell with vacuum) on 16 vCPUs (Intel Xeon), summing to 44 min.", "r²SCAN+rVV10 single point, 3 runs: from 16 s (8 atoms, 128 k-points) to 84 s (16 atoms, 105 k-points) on 4 vCPUs (Intel Xeon), summing to 3.0 min.", "r²SCAN+rVV10 single point with band energies, 5 runs (cell with vacuum): from 91 s (40 atoms, 16 k-points, bands at 20 k-points) to 5.2 min (64 atoms, 15 k-points, bands at 17 k-points) on 16 vCPUs (Intel Xeon), summing to 20 min.", "r²SCAN+rVV10 single point with band energies (8 atoms, 75 k-points, bands at 1 k-point): 15 s on 4 vCPUs (Intel Xeon).", "HSE06 single point, 6 runs: from 20 s (8 atoms, 75 k-points) to 16 min (48 atoms, 6 k-points, cell with vacuum) on 16 vCPUs, summing to 46 min.", "HSE06 single point with band energies (8 atoms, 75 k-points, bands at 3 k-points): 35 s on 16 vCPUs (AMD EPYC).", "Together these used 39 vCPU-hours.", "These runs were for 5 cuts of its faces together."]}}